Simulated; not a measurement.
{"formula": "C4H12CuN2O4", "space_group": "P2_1/c", "property": "effective masses", "method": {"name": "r²SCAN+rVV10 without spin–orbit coupling or phonons, as the bare bands' conductivity masses, averaged over each edge's carriers at 300 K", "program": "The DFT code and BoltzTraP2 26.3.1"}, "notes": ["A carrier's mass is the harmonic mean over directions.", "The distance to the next band is the least at one k-point, among the states within 0.1 eV of the edge.", "A density-of-states mass is that of one band with both spins which would hold as many carriers.", "The moments are held in their order, which a real crystal may have lost at 300 K. Another order, even of nearly the same energy, can halve or double a heavy mass.", "Values are capped at 50 mₑ. A heavier mass is only rough, and the interpolation's noise can make it far too light.", "Coordinates of k are in the reciprocal axes of the conventional cell.", "The remaining notes are on the crystal's structure and ground state.", "r²SCAN binds monovalent Cu in oxides too weakly against divalent Cu and the metal, by about 0.1 eV for each Cu atom in our test against measurement. So it makes Cu₂O unstable against CuO and Cu, though the real one is stable.", "Without a U, the gap in r²SCAN+rVV10 of a compound with moments on an open d shell can be several times too narrow.", "r²SCAN+rVV10 can choose the wrong magnetic order, or give one to a crystal that really has none."], "caution": "Some of these results are doubtful; see the notes after them.", "values": {"electron_mass_mₑ": 8.0, "electron_masses_by_direction_mₑ": {"at 14° from c": 4.7, "at 14° from the normal to the bc plane": 6.8, "along b": "over 50"}, "electron_density_of_states_mass_mₑ": 6.4, "effective_density_of_conduction_states_at_300_K_per_cm3": 4e+20, "conduction_bottom_at": "zone-boundary point k = (0.5, 0.5, 0)", "distance_to_the_next_conduction_band_of_its_spin_eV": 0.0, "distance_to_the_conduction_bottom_of_the_other_spin_eV": 2.37, "hole_mass_mₑ": 7.7, "hole_masses_by_direction_mₑ": {"at 12° from a": 3.9, "at 12° from the normal to the ab plane": 9.9, "along b": 34}, "hole_density_of_states_mass_mₑ": 7.4, "effective_density_of_valence_states_at_300_K_per_cm3": 5e+20, "valence_top_at": "zone-boundary point k = (0, 0.5, 0.5)", "distance_to_the_next_valence_band_of_its_spin_eV": 0.0, "distance_to_the_valence_top_of_the_other_spin_eV": 0.71}, "structure": {"cell": {"a": 5.342, "b": 10.172, "c": 7.052, "beta": 105.26}, "sites": [["N", "4e", 0.1027, 0.0137, 0.7536], ["H", "4e", 0.0093, 0.088, 0.6644], ["H", "4e", 0.0695, 0.5724, 0.1763], ["H", "4e", 0.298, 0.0324, 0.7861], ["H", "4e", 0.2901, 0.2426, 0.3718], ["H", "4e", 0.4323, 0.1711, 0.1987], ["H", "4e", 0.4989, 0.6049, 0.0612], ["Cu", "2a", 0, 0, 0], ["C", "4e", 0.3014, 0.7148, 0.5847], ["C", "4e", 0.466, 0.1958, 0.3542], ["O", "4e", 0.082, 0.7392, 1.0044], ["O", "4e", 0.3392, 0.5919, 0.6199]], "relaxed_in": "r²SCAN+rVV10", "starting_structure": "a measured one from the Crystallography Open Database"}, "ground_state": {"method": "r²SCAN+rVV10", "program": "dft", "energy_above_hull_meV_per_atom": 79, "magnetic_order": "ferromagnetic", "kind_of_order_is_decided_in_this_method": false}, "notes_on_the_results": {"notes": ["Electrons, whose edge lies at the zone-boundary point k = (0.5, 0.5, 0): 4.69 mₑ at 14° from c, 6.85 at 14° from the normal to the bc plane and 69 along b, with a harmonic mean of 8.03. Their density-of-states mass, that of one band with both spins which would hold as many carriers as all their valleys do, is 6.35 mₑ. Two bands of one spin meet at the edge, to within 5 meV. The other spin's edge lies about 2.37 eV higher.", "Two bands of one spin meet at the valence top, to within 5 meV.", "The gap of these bands, 1.66 eV, is well under HSE06's, 3.92, but HSE06 can overstate the gaps of such compounds, so either may be the nearer.", "The remaining notes are on the crystal's structure and ground state.", "Its volume ends 8% smaller and its cell's c ends 6% shorter than in the measured structure from which it began. The calculation leaves out thermal and zero-point expansion.", "The magnetic order is undecided, since the lowest states are too close to rank with confidence.", "The gap depends on the order: in r²SCAN+rVV10 and on the same k-points, another state, with opposed spins and no net moment, has a gap that is 0.16 eV wider."], "on_the_method": {"known_error": "We have no test on magnets or on crystals of molecules or on bands as narrow as its electrons' and holes', whose masses depend strongly on the functional, and whose real carriers often hop as small polarons."}}, "run_times": {"this_property": ["r²SCAN+rVV10 single point with band energies, 6 runs (46 atoms, 120 k-points, spin-polarised): from 19 s (bands at 1 k-point) to 73 s (bands at 288 k-points) on 16 vCPUs (AMD EPYC), summing to 4.2 min.", "BoltzTraP2, band interpolation and Boltzmann transport (46 atoms, 4 bands, 332 irreducible k-points): 3 s on 4 vCPUs (Intel Xeon).", "Together these used 67 vCPU-minutes."]}}